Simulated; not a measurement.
{"material": "amorphous Si₆₇Ba₃₃ oxide", "family": "silicate glasses and oxynitrides", "design": {"base": "Si", "second": "Ba", "second_percent": 33, "third": null, "third_percent": 0, "fourth": null, "fourth_percent": 0, "nitrogen": 0}, "nominal_atomic_percent": {"Ba": 12.36, "O": 62.55, "Si": 25.09}, "method": "One cell of this glass, which learned potentials quenched from the melt and DFT then relaxed. One cell's values scatter about the glass's. Springs kept the hot anions from pairing. So fast a quench leaves more disorder than a real glass has, and the composition may really crystallise or unmix. VASP then calculated the cells in r²SCAN+rVV10 at one k-point, without spin. A cell counts as relaxed if no force is over 0.15 eV/Å. A learned potential proposes how the ions follow a strain or a field, and directions in which it slides are pinned. That can leave one cell's modulus a fifth too high. The moduli are Voigt's averages, an upper bound. Neighbours are counted within 1.32 times the cation's usual distance to its three nearest anions, and their means are over the cations. The mean bond length averages each kind of bond's median. The formation energy is from the elements' crystals and molecules, whose runs had their own cutoff and k-meshes, with no correction. The electrons' responses are plain r²SCAN's. The spectrum is of independent electrons on a finer mesh, with the empty bands raised by HSE06's shift. Tauc's line is fitted where α is 30,000 to 200,000 per cm, and no gap is given where it ends well below the cells' lowest transitions. The index is at 633 nm, from ε∞ in a finite field, with that spectrum's dispersion.", "check_against_measurements": {"summary": "Against measurements on dense films and bulk glasses of oxides and oxynitrides, this method's mean error, and its root-mean-square error in a change, were: density 1% low and 5% (45 cases); Young's modulus 18% low and 21% (29 cases); index 1% high and 3% (34 cases); dielectric constant κ 3% low and 37% (76 cases); Tauc gap 13% low and 23% (31 cases, and 1 with no value). Over amorphous materials of all sorts, they were 1% high and 2% for 50 bond lengths, and 1% high and 13% for 53 coordination numbers. No formation energy or thermal conductivity was compared.", "properties": {"density": {"bar": "met", "least_change_taken_as_resolved": "12%"}, "Young's modulus": {"bar": "missed, with an error in a change of 21% (23% among films), against a bar of 11% and 64% for predicting no change", "least_change_taken_as_resolved": "26%"}, "refractive index": {"bar": "missed, with an error in a change of 4.1% among films, against a bar of 3.5% and 19% for predicting no change", "least_change_taken_as_resolved": "7%"}, "dielectric constant κ": {"bar": "missed, with an error in a change of 37% (45% among films), against a bar of 15% and 90% for predicting no change", "least_change_taken_as_resolved": "57%"}, "Tauc gap": {"bar": "missed, with an error in a change of 23%, against a bar of 9% and 39% for predicting no change", "least_change_taken_as_resolved": "26%"}, "mean bond length": {"bar": "missed, with an error in a change of 2.7% among films, against a bar of 2% and 22% for predicting no change", "least_change_taken_as_resolved": "4%"}, "mean coordination number": {"bar": "missed, with an error in a change of 13% (15% among films), against a bar of 10% and 69% for predicting no change", "least_change_taken_as_resolved": "17%"}}}, "atoms_in_the_cell": {"Ba": 12, "O": 62, "Si": 25}, "density_g_per_cm3": 3.583, "youngs_modulus_gpa": 59.35, "mean_coordination": 5.189, "mean_bond_length_angstrom": 2.195, "formation_energy_ev_per_atom": -3.139, "bulk_modulus_gpa": 41.431, "shear_modulus_gpa": 23.528, "failures": [], "structure_from_the_learned_potential": {"cubic_cell_side_angstrom": 11.61, "positions_angstrom": {"Ba": [[10.905, 6.469, 11.157], [9.582, 11.01, 5.879], [2.16, 10.561, 5.251], [8.31, 10.755, 10.565], [4.057, 4.536, 0.871], [0.497, 2.487, 4.323], [4.358, 0.899, 10.957], [3.901, 7.932, 9.172], [8.095, 2.79, 3.82], [2.266, 4.309, 8.193], [7.188, 9.703, 3.001], [9.534, 5.229, 6.58]], "O": [[8.529, 5.581, 9.62], [11.556, 11.444, 1.405], [6.343, 5.353, 8.221], [10.328, 0.62, 3.643], [6.017, 7.368, 5.783], [6.632, 7.385, 9.94], [8.953, 5.977, 2.312], [5.383, 2.825, 8.388], [1.937, 6.994, 11.406], [6.821, 3.788, 10.297], [2.574, 1.004, 3.684], [4.025, 8.35, 0.571], [1.155, 7.221, 4.611], [6.538, 6.693, 3.273], [4.621, 5.506, 4.778], [10.16, 7.105, 4.398], [2.493, 5.451, 3.184], [0.519, 10.807, 8.279], [9.874, 1.94, 1.516], [7.913, 7.332, 7.612], [1.596, 0.43, 11.048], [2.318, 4.229, 5.591], [7.408, 0.218, 4.556], [5.101, 10.766, 1.367], [9.64, 9.886, 8.563], [6.964, 6.349, 0.686], [8.665, 2.034, 10.674], [11.54, 5.683, 8.671], [0.651, 0.925, 6.344], [1.72, 9.644, 0.391], [7.681, 1.36, 7.958], [8.059, 9.015, 5.482], [8.924, 11.049, 1.567], [9.521, 4.119, 11.393], [11.438, 9.454, 5.045], [2.067, 7.916, 2.299], [3.871, 2.031, 1.45], [6.773, 4.254, 2.183], [6.243, 9.394, 7.441], [11.162, 10.336, 10.665], [1.113, 1.765, 8.838], [2.365, 2.984, 10.719], [5.083, 10.973, 5.565], [10.287, 1.07, 8.197], [2.08, 6.917, 7.804], [5.227, 1.178, 3.577], [3.824, 3.363, 3.57], [11.232, 7.383, 6.722], [10.318, 4.474, 4.058], [5.366, 0.235, 8.038], [11.366, 2.301, 11.038], [0.014, 6.188, 2.434], [5.92, 1.845, 6.01], [4.94, 10.069, 10.4], [9.082, 3.459, 8.625], [9.379, 2.532, 6.205], [0.192, 8.306, 9.117], [6.594, 8.899, 0.466], [8.885, 8.057, 11.269], [3.604, 9.882, 7.416], [7.308, 5.044, 5.188], [4.364, 4.83, 9.838]], "Si": [[1.442, 6.682, 3.122], [11.12, 9.789, 9.086], [7.314, 5.73, 2.157], [11.378, 7.894, 5.185], [7.113, 8.324, 6.522], [3.31, 4.627, 4.428], [8.458, 3.878, 10.103], [5.087, 9.596, 0.313], [5.035, 10.471, 7.158], [6.158, 6.063, 4.791], [6.115, 1.609, 7.593], [7.389, 6.437, 8.855], [10.232, 5.871, 3.312], [10.128, 0.345, 2.091], [5.677, 4.229, 9.211], [5.919, 0.618, 4.904], [2.401, 8.19, 0.72], [0.524, 7.052, 8.07], [0.69, 10.848, 0.114], [9.881, 2.508, 0.012], [0.27, 0.759, 7.867], [7.378, 7.634, 11.409], [3.797, 1.797, 3.027], [9.13, 2.116, 7.711], [1.22, 1.937, 10.483]]}}, "structure_relaxed_by_dft": {"cubic_cell_side_angstrom": 11.571, "positions_angstrom": {"Ba": [[10.846, 6.469, 11.115], [9.555, 10.975, 5.875], [2.18, 10.51, 5.145], [8.26, 10.731, 10.502], [4.08, 4.543, 0.878], [0.492, 2.47, 4.3], [4.361, 0.928, 10.9], [3.875, 7.906, 9.146], [8.072, 2.773, 3.795], [2.266, 4.287, 8.175], [7.18, 9.674, 3.001], [9.485, 5.221, 6.553]], "O": [[8.511, 5.58, 9.606], [11.517, 11.388, 1.414], [6.35, 5.337, 8.179], [10.279, 0.604, 3.647], [5.992, 7.352, 5.78], [6.595, 7.377, 9.903], [8.909, 5.955, 2.293], [5.368, 2.827, 8.37], [1.921, 6.921, 11.37], [6.797, 3.798, 10.283], [2.568, 0.998, 3.632], [4.009, 8.289, 0.542], [1.138, 7.168, 4.603], [6.501, 6.684, 3.265], [4.587, 5.504, 4.781], [10.109, 7.079, 4.375], [2.475, 5.397, 3.173], [0.518, 10.749, 8.242], [9.868, 1.947, 1.53], [7.908, 7.331, 7.594], [1.602, 0.411, 11.016], [2.3, 4.183, 5.581], [7.405, 0.217, 4.561], [5.006, 10.695, 1.447], [9.592, 9.841, 8.523], [6.928, 6.345, 0.677], [8.643, 2.041, 10.644], [11.487, 5.642, 8.63], [0.672, 0.904, 6.302], [1.697, 9.577, 0.393], [7.66, 1.358, 7.939], [8.051, 8.977, 5.449], [8.873, 11.035, 1.539], [9.498, 4.12, 11.38], [11.399, 9.43, 4.996], [2.077, 7.87, 2.3], [3.9, 2.045, 1.426], [6.714, 4.243, 2.169], [6.234, 9.38, 7.423], [11.107, 10.307, 10.628], [1.141, 1.742, 8.801], [2.387, 2.963, 10.689], [5.068, 10.936, 5.55], [10.272, 1.07, 8.174], [2.072, 6.882, 7.76], [5.232, 1.161, 3.55], [3.846, 3.339, 3.573], [11.176, 7.375, 6.704], [10.275, 4.447, 4.039], [5.336, 0.242, 8.02], [11.339, 2.292, 10.992], [0.007, 6.158, 2.411], [5.892, 1.85, 5.989], [4.912, 10.068, 10.39], [9.058, 3.46, 8.602], [9.36, 2.528, 6.182], [0.188, 8.263, 9.098], [6.564, 8.901, 0.472], [8.848, 8.069, 11.219], [3.577, 9.842, 7.388], [7.279, 5.024, 5.164], [4.349, 4.854, 9.795]], "Si": [[1.434, 6.636, 3.112], [11.072, 9.745, 9.055], [7.269, 5.718, 2.146], [11.328, 7.869, 5.164], [7.099, 8.307, 6.503], [3.3, 4.594, 4.423], [8.437, 3.875, 10.084], [5.043, 9.57, 0.341], [5.009, 10.437, 7.142], [6.126, 6.05, 4.782], [6.093, 1.61, 7.571], [7.375, 6.434, 8.829], [10.186, 5.846, 3.291], [10.091, 0.341, 2.089], [5.664, 4.236, 9.184], [5.909, 0.616, 4.887], [2.388, 8.128, 0.713], [0.515, 7.016, 8.039], [0.684, 10.796, 0.116], [9.864, 2.512, 0.024], [0.291, 0.742, 7.828], [7.341, 7.636, 11.371], [3.809, 1.787, 2.999], [9.113, 2.115, 7.691], [1.236, 1.919, 10.446]]}}, "run_times": ["melt and quench on the learned potential PET-MAD-S 1.6 (with VASP's single points, to correct its pressure), 5 runs (99 to 101 atoms): 7,138 to 9,799 s each on 4 vCPUs (AMD EPYC).", "r²SCAN+rVV10 relaxation in VASP, 6 runs (99 to 101 atoms): 345 to 860 s each on 16 vCPUs (AMD EPYC, Intel Xeon).", "r²SCAN response to a field in VASP, 4 runs (99 to 101 atoms): 882 to 2,048 s each on 16 vCPUs (AMD EPYC, Intel Xeon).", "r²SCAN+rVV10 force constants in VASP, 4 runs (99 to 101 atoms): 624 to 961 s each on 16 vCPUs (AMD EPYC, Intel Xeon).", "r²SCAN+rVV10 elastic constants in VASP, 6 runs (99 to 101 atoms): 666 to 1,556 s each on 16 vCPUs (AMD EPYC, Intel Xeon).", "HSE06 levels in VASP, 4 runs (99 to 101 atoms): 174 to 267 s each on 16 vCPUs (AMD EPYC, Intel Xeon).", "r²SCAN optical spectrum in VASP, 4 runs (99 to 101 atoms): 443 to 633 s each on 16 vCPUs (AMD EPYC, Intel Xeon).", "melt and quench on the learned potential PET-MAD-S 1.6 (101 atoms): 3,402 s on 4 vCPUs (Intel Xeon)."]}